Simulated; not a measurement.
{"formula": "C4H9NaO7", "space_group": "P-1", "property": "Seebeck coefficient against doping and temperature", "of": {"carriers": "electrons"}, "method": {"name": "Boltzmann equation at a constant relaxation time, on r²SCAN's bands with spin–orbit coupling and without rVV10", "program": "The DFT code and BoltzTraP2 26.3.1", "known_error": "In our only tests with gaps over 1 eV in r²SCAN, on three oxides and TiCoSb, whose gaps reach 2.2 eV, it fell short of all 14 measured coefficients, typically by a third. Our checks add no k-points between the lines that a note describes, so a value can occasionally be off by several times what they show, above all where many bands cross near an edge, as in a supercell."}, "notes": ["Each mass is that of one parabolic band with as many electrons and the same conductivity or Seebeck coefficient.", "While one sign of carrier conducts, the coefficient depends on how the relaxation time changes with energy, and not on its length. The second set of values has scattering in proportion to the density of states, which in doped crystals missed measurements by more, nearly always falling short, and sometimes had the wrong sign.", "The highest power factor is sought among the dopings of 10¹⁷ to 10²¹ per cm³ that give the coefficient the carriers' own sign, and leave the Fermi level within 0.5 eV of the gap.", "Doping only moves the Fermi level in the static crystal's bands, which is crude at 10²¹ per cm³. Phonon drag and polarons are left out, and whether the crystal can be so doped or so heated isn't calculated.", "The remaining notes are on the crystal's structure and ground state.", "The gap in r²SCAN+rVV10 is typically 20 to 30% too narrow, by our tests."], "caution": "Some of these results are doubtful; see the notes after them.", "structure": {"cell": {"a": 5.858, "b": 6.078, "c": 11.143, "alpha": 103.76, "beta": 91.23, "gamma": 99.19}, "sites": [["Na", "2i", 0.2465, 0.4596, 0.0691], ["H", "2i", 0.0928, 0.2479, 0.4947], ["H", "2i", 0.1761, 0.1637, 0.2309], ["H", "2i", 0.1832, 0.8993, 0.0473], ["H", "2i", 0.1801, 0.7894, 0.906], ["H", "2i", 0.2408, 0.3621, 0.8272], ["H", "2i", 0.3644, 0.1642, 0.8366], ["H", "2i", 0.4231, 0.6904, 0.3574], ["H", "2i", 0.432, 0.1593, 0.199], ["H", "2i", 0.4809, 0.2266, 0.4306], ["C", "2i", 0.0571, 0.6888, 0.3503], ["C", "2i", 0.1897, 0.8077, 0.6485], ["C", "2i", 0.2837, 0.7165, 0.4193], ["C", "2i", 0.3385, 0.7643, 0.5413], ["O", "2i", 0.0271, 0.2029, 0.3693], ["O", "2i", 0.0485, 0.6382, 0.2364], ["O", "2i", 0.131, 0.2847, 0.5908], ["O", "2i", 0.1421, 0.7533, 0.9843], ["O", "2i", 0.2781, 0.1572, 0.1621], ["O", "2i", 0.2881, 0.8525, 0.7548], ["O", "2i", 0.3773, 0.3293, 0.8676]], "relaxed_in": "r²SCAN+rVV10", "starting_structure": "a measured one from the Crystallography Open Database"}, "values": {"net_doping_per_cm3": [1e+18, 1e+19, 1e+20, 1e+21], "seebeck_coefficient_microvolt_per_K": {"300 K": [-655, -457, -259, -77], "600 K": [-711, -512, -314, -113], "900 K": [-732, -533, -334, -128]}, "seebeck_coefficient_with_scattering_by_density_of_states_microvolt_per_K": {"300 K": [-648, -450, -252, -69], "600 K": [-699, -501, -302, -99], "900 K": [-720, -522, -323, -116]}, "seebeck_coefficient_by_axis_microvolt_per_K": {"best conducting": {"300 K": [-656, -458, -260, -81], "600 K": [-715, -517, -318, -120], "900 K": [-737, -539, -340, -135]}, "second": {"300 K": [-653, -455, -256, -69], "600 K": [-702, -503, -304, -99], "900 K": [-720, -521, -322, -113]}, "third": {"300 K": [-603, -405, -209, -42], "600 K": [-668, -469, -272, -83], "900 K": [-701, -502, -304, -107]}}, "conductivity_over_relaxation_time_1e18_per_ohm_m_s": {"300 K": [0.0069, 0.069, 0.69, 6.5], "600 K": [0.0064, 0.064, 0.64, 5.9], "900 K": [0.0057, 0.056, 0.56, 5.0]}, "conductivity_over_relaxation_time_by_axis_1e18_per_ohm_m_s": {"best conducting": {"300 K": [0.014, 0.14, 1.4, 13], "600 K": [0.013, 0.13, 1.3, 12], "900 K": [0.012, 0.12, 1.2, 11]}, "second": {"300 K": [0.007, 0.069, 0.69, 6.2], "600 K": [0.0062, 0.062, 0.61, 5.3], "900 K": [0.0052, 0.052, 0.51, 4.3]}, "third": {"300 K": [7e-05, 0.00069, 0.0063, 0.034], "600 K": [4.4e-05, 0.00044, 0.0042, 0.029], "900 K": [3.3e-05, 0.00032, 0.0031, 0.024]}}, "fermi_level_above_the_conduction_band_bottom_eV": {"300 K": [-0.14, -0.08, -0.02, 0.09], "600 K": [-0.33, -0.21, -0.08, 0.08], "900 K": [-0.53, -0.35, -0.17, 0.05]}, "conductivity_mass_in_electron_masses": {"300 K": [4.1, 4.1, 4.1, 4.4], "600 K": [4.4, 4.4, 4.4, 4.8], "900 K": [5.0, 5.0, 5.0, 5.6]}, "seebeck_mass_in_electron_masses": {"300 K": [3.5, 3.5, 3.4, 2.7], "600 K": [2.7, 2.7, 2.6, 2.1], "900 K": [2.1, 2.1, 2.1, 1.6]}, "highest_power_factor_over_relaxation_time_1e10_W_per_m_K2_s": {"300 K": 5.6, "600 K": 9.4, "900 K": 9.9}, "doping_at_that_power_factor_per_cm3": {"300 K": 3e+20, "600 K": 5e+20, "900 K": 5e+20}, "seebeck_coefficient_at_that_power_factor_microvolt_per_K": {"300 K": -168, "600 K": -181, "900 K": -192}, "gap_of_these_bands_eV": 3.37}, "ground_state": {"method": "r²SCAN+rVV10", "program": "dft", "energy_above_hull_meV_per_atom": 103, "magnetic_order": "none"}, "notes_on_the_results": {"notes": ["The bands have a gap of 3.37 eV, against a gap of 3.37 eV without spin–orbit coupling.", "Within 0.3 eV of their bottom, the conduction bands have minima at the zone-boundary point k = (0.5, 0, 0) (one valley). Here k is in the reciprocal axes of the conventional cell. Valleys with a barrier of under 15 meV between them count as one. Where two bands cross, the interpolation can make the crossing look like a valley.", "The sums count the calculated bands' states within 1.2 eV of the band edges, with BoltzTraP2's limit on the Fermi function's argument (fd._FD_XMAX) set to 60. For the second set, our script finds the mean squared velocity at each energy in bins of 0.005 meV, on up to eight randomly shifted k-meshes.", "BoltzTraP2 interpolated the bands from 314 k-points that symmetry leaves distinct, and misses further points near the edges by about 1 meV. The crystal's lattice planes lie up to 10.8 Å apart, so each k-point near a band edge was put on a line of 12 across the zone, at right angles to those planes. As a check, the sums were repeated with lines of half as many, and with a Fourier series that is smoother from one line to the next, each time with other random shifts. That changes the given tables of Seebeck coefficients and conductivities by 1% or less, with a coefficient's size taken as at least 86 μV/K and at most 500.", "The values without an axis are for grains of all orientations side by side. In so low a symmetry the axes are the conductivity's principal ones, which are found anew at each doping and temperature. It can conduct under 5% as well along the third as it does at best, so the coefficient there is of little use."]}, "run_times": {"this_property": ["r²SCAN single point, 2 runs (42 atoms): 7 s (30 k-points) and 15 s (108 k-points) on 16 vCPUs (AMD EPYC).", "r²SCAN single point with band energies, 2 runs (42 atoms, 30 k-points): 12 s (bands at 66 k-points) and 13 s (bands at 108 k-points) on 16 vCPUs (AMD EPYC).", "r²SCAN+SOC single point with band energies, 2 runs (42 atoms, 30 k-points): 31 s (bands at 55 k-points) and 37 s (bands at 68 k-points) on 16 vCPUs (AMD EPYC).", "r²SCAN+SOC single point with band energies (42 atoms, 30 k-points, bands at 233 k-points): 5.0 min on 16 vCPUs (Intel Xeon).", "BoltzTraP2, band interpolation and Boltzmann transport, 3 runs (42 atoms, 19 bands): from 26 s (158 irreducible k-points) to 30 s (314 irreducible k-points) on 4 vCPUs (AMD EPYC), summing to 85 s.", "BoltzTraP2, band interpolation and search for valleys (42 atoms, 19 bands, 87 irreducible k-points): 2 s on 4 vCPUs (AMD EPYC).", "Together these used 1.9 vCPU-hours."]}}